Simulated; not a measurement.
{"formula": "Ca8P5Br", "space_group": "I-4", "property": "refractive index and optical absorption", "method": {"name": "r²SCAN by independent particles, moved to HSE06's gap, without excitons, local fields, phonons or spin–orbit coupling", "program": "dft", "known_error": "In our tests on 54 crystals with direct gaps over 1.2 eV, it missed the refractive index measured below the gap by 3% on average, while Abbe numbers were about a quarter too high, and absorption near the edge was often only half the measured."}, "notes": ["The onsets share the error of HSE06's gap. In our tests on 150 semiconductors to which it gave 1 to 4 eV, HSE06 missed the measured gap by 0.3 eV on average, and was up to about 1 eV too narrow in ionic ones.", "The remaining notes are on the crystal's structure and ground state.", "The gap in r²SCAN is typically 20 to 30% too narrow, by our tests."], "values": {"refractive_index_at_long_wavelengths": 2.67, "electronic_permittivity": 7.13, "refractive_index_at_589_nm": 3.04, "refractive_index_at_589_nm_by_polarisation": {"across c": 3.02, "along c": 3.08}, "birefringence_at_long_wavelengths": 0.03, "birefringence_at_589_nm": 0.062, "abbe_number": null, "onset_of_direct_absorption_at_1_per_μm_eV": 2.59, "onset_above_band_gap_eV": 0.15, "onset_of_direct_absorption_at_10_per_μm_eV": 2.81, "direct_absorption_at_589_nm_per_μm": 0, "efficiency_of_an_ideal_solar_cell_0.5_μm_thick_by_direct_absorption_percent": 10.8}, "structure": {"cell": {"a": 8.803, "c": 8.749}, "sites": [["Ca", "8g", 0.0691, 0.3081, 0.9292], ["Ca", "8g", 0.0736, 0.1671, 0.3085], ["P", "2a", 0, 0, 0], ["P", "8g", 0.1341, 0.248, 0.6194], ["Br", "2c", 0, 0.5, 0.25]], "relaxed_in": "r²SCAN", "starting_structure": "a guess, made by putting other elements into another crystal's structure, and relaxing or resizing it with learned potentials"}, "ground_state": {"method": "r²SCAN", "program": "dft", "energy_above_hull_meV_per_atom": 0, "magnetic_order": "none"}, "notes_on_the_results": {"notes": ["Every transition is moved up by 0.42 eV, which makes the least direct gap 2.45 eV, as in HSE06. That is also its band gap.", "The transition across r²SCAN's least direct gap, at Γ, is weak: its Kane energy 2|p|²/m is 0.14 eV, as a mean over polarisations (0.21 across c and 0.00 along c). That is summed over the 2 transitions within about 0.03 eV of the lowest. The first transition at that point whose mean Kane energy is 1 eV or more lies 0.16 eV higher.", "The polarisations' onsets lie close together: their spread, from where one reaches 1 per μm to where all do, is 0.03 eV.", "Up to 9 eV, the mean ε₂, smoothed by 0.1 eV, has peaks of 12 at 3.4 eV and 8.4 at 5.4 eV.", "The mean index rises by 0.5106 from 656 to 486 nm, for an Abbe number of 4.0, which doesn't count, since the crystal absorbs at or near those wavelengths.", "Sunlight (AM1.5G) offers 6.9 mA/cm² above the band gap of 2.45 eV, of which a film 500 nm thick on a mirror, with no reflection at its front, absorbs 5.5. With only the radiative loss of a perfect absorber with that gap, a film's efficiency would be 10.8%."]}, "run_times": {"this_property": ["HSE06 single point with band energies (14 atoms, 3×3×3 k-mesh, bands at 5 k-points): 23 s on 16 vCPUs (Intel Xeon).", "r²SCAN single point with independent-particle optics (14 atoms, 4×4×4 k-mesh, 159 bands, k·p interpolation between the k-points): 1.9 min on 4 vCPUs (Intel Xeon).", "r²SCAN single point with independent-particle optics (14 atoms, 4×4×4 k-mesh, 1 k-point for the optics, 65 empty bands): 37 s on 4 vCPUs (Intel Xeon).", "Together these used 16 vCPU-minutes."]}}